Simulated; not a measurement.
{"formula": "C8H20Cl4O6Tc", "space_group": "Fdd2", "property": "band gap", "method": {"name": "HSE06, without phonons or spin–orbit coupling", "program": "dft", "known_error": "In our one test on a magnet of a 4d or 5d metal HSE06's gap was about 2 eV wider than the measured one, and in 44 magnetic insulators of 3d metals it missed by 0.7 eV on average."}, "notes": ["The least direct gap is taken within one spin.", "HSE06's band edges were sought on its k-mesh, at points where the ground state's bands lie at or near their edges, and where its own levels pointed to a narrower gap. So a place that symmetry doesn't fix is usually taken from those bands, and is only rough.", "Excitations within a partly filled d shell can absorb light far below this gap.", "Coordinates of k are in the reciprocal axes of the conventional cell.", "The remaining notes are on the crystal's structure and ground state.", "r²SCAN+rVV10 can choose the wrong magnetic order, or give one to a crystal that really has none."], "caution": "The crystal's structure or ground state is in some doubt; see the notes after the results.", "values": {"band_gap_eV": 3.28, "gap_type": "between opposite spins", "valence_top_at": "zone-boundary point k = (0.5, 0.5, 0.5)", "conduction_bottom_at": "near k = (1, 1, 0.19)", "least_direct_gap_eV": 3.63, "least_direct_gap_at": "Γ"}, "structure": {"cell": {"a": 18.213, "b": 25.513, "c": 6.806}, "sites": [["Tc", "8a", 0, 0, -0.0028], ["H", "16b", 0.0001, 0.1567, 0.732], ["H", "16b", 0.0109, 0.2585, 0.358], ["H", "16b", 0.0375, 0.4253, 0.7583], ["H", "16b", 0.0524, 0.3155, 0.6734], ["H", "16b", 0.0429, 0.0788, 0.544], ["H", "16b", 0.0454, 0.1783, 0.1768], ["H", "16b", 0.0528, 0.2776, 1.0044], ["H", "16b", 0.098, 0.1534, 0.7418], ["H", "16b", 0.0995, 0.1203, 0.3957], ["H", "16b", 0.108, 0.4649, 0.7425], ["C", "16b", -0.0009, 0.2205, 0.4234], ["C", "16b", 0.0045, 0.3215, 0.767], ["C", "16b", 0.0494, 0.1182, 0.4848], ["C", "16b", 0.0508, 0.1587, 0.6455], ["O", "16b", 0.0124, 0.3718, 0.859], ["O", "16b", 0.0537, 0.4616, 0.7234], ["O", "16b", 0.0575, 0.2102, 0.5602], ["Cl", "16b", 0.0683, 0.4547, 0.2672], ["Cl", "16b", 0.0907, 0.0647, 0.0249]], "relaxed_in": "r²SCAN+rVV10", "starting_structure": "a measured one from the Crystallography Open Database"}, "ground_state": {"method": "r²SCAN+rVV10", "program": "dft", "energy_above_hull_meV_per_atom": 137, "band_gap_eV": 2.05, "magnetic_order": "ferromagnetic", "kind_of_order_is_decided_in_this_method": false}, "notes_on_the_results": {"notes": ["The valence top is in the majority spin, and the conduction bottom in the other.", "The remaining notes are on the crystal's structure and ground state.", "Its volume ends 5% smaller than in the measured structure from which it began. The calculation leaves out thermal and zero-point expansion.", "The magnetic order is undecided, since the lowest states are too close to rank with confidence.", "The gap depends on the order: in r²SCAN+rVV10 and on the same k-points, another state, with opposed spins and no net moment, has a gap that is 0.07 eV wider."]}, "run_times": {"this_property": ["HSE06 single point with band energies (78 atoms, 12 k-points, bands at 7 k-points, spin-polarised): 94 s on 32 vCPUs (AMD EPYC)."]}}